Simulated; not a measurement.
{"molecule": "IrH2F", "what": "The cross section and rate for the ionisation of fluorodihydridoiridium by electrons, with its polarisability, in the gas", "formula": "H2FIr", "about": "Each species is calculated as one molecule in vacuum, in its lowest form found. Molecules are chosen to fill series, and some have never been made.", "series": ["The ions of MH2F, in the gas", "The ions of IrH2X, in the gas", "The ions of IrHₙF, in the gas", "The ions of IrH₃₋ₙFₙ, in the gas", "The ions of IrH2Fₙ, in the gas"], "method": {"structure": "The lowest form found of the neutral, a singlet, from starts that the learned potential OrbMol-v2 proposed. It was relaxed in ωB97X-D3(BJ), in PySCF.", "cross_section": "The binary-encounter-Bethe (BEB) model of Kim and Rudd (Phys. Rev. A 50, 3954), a formula with no fitted constant, on the binding and kinetic energies of Hartree–Fock orbitals from PySCF 2.15.1. Those are in def2-TZVP. The level with the largest share (98%) of the orbital that ωB97X-D3(BJ)'s ion lacks is moved to ωB97M-V's vertical ionisation energy, as is any that lies above that, and the others keep Hartree–Fock's energies, which are often too deep. The rates depend strongly on those levels, so they're rougher than the peak. It's the total over all the ions that a collision gives, but leaves out excitation followed by autoionisation. Orbitals of like energies are listed together. Atoms beyond Ne have that basis uncontracted, and SBKJC core potentials, after Huo and Kim (Chem. Phys. Lett. 319, 576). Ionisation from those cores is left out.", "on_G₀W₀'s_levels": "The same sum, on ωB97X-D3(BJ)'s orbitals in that basis, with their binding energies from PySCF's G₀W₀ (density-fitted, by analytic continuation), and with no level moved. Each estimates a band of the photoelectron spectrum, without spin–orbit coupling, though beyond about 20 eV a real band often breaks up into satellites. Levels that DFT puts deeper than 40 eV only keep DFT's energies, and are marked so. A level's make-up is Löwdin's, in the free atoms' orbitals.", "dipole_and_polarisability": "ωB97M-V without its VV10 term, in PySCF, with all electrons in x2c-TZVPPall and diffuse functions. The polarisability is the electronic part alone, from the dipole in small static fields."}, "checks_against_measurements": ["On 1 measured peak cross section of a transition metal's compound, BEB on Hartree–Fock's levels is off by 0.30 Å² (2.0%), but that is too few to judge. BEB on G₀W₀'s levels is off by 9.7%.", "The rates, and the cross sections away from the peak, aren't checked.", "On 23 measured first photoelectron bands of transition metals' compounds (mostly closed shells), G₀W₀ is off by a mean of 0.25 eV (2.6%) and at most 0.7 eV, which passes the limit of 5% that was set beforehand. Their deeper levels aren't checked.", "On 16 measured polarisabilities (of hydrides, halides, three metallocenes and OsO4), ωB97M-V is off by a mean of 0.31 Å³ (3.6%), which passes the limit of 6% that was set beforehand, as do its trends. It had no case like this one, so this counts as unchecked."], "vertical_ionisation_energy_eV": {"ωB97M-V": 9.6, "PBE0-D3(BJ)": 9.54, "r²SCAN-D4": 9.45, "B2GP-PLYP-D3(BJ)": 9.63, "CCSD(T)": 9.63}, "Hartree–Fock_orbitals_[binding_eV,kinetic_eV,electrons]": [[11.3, 62.0, 2, "moved to the ionisation energy"], [11.6, 66.8, 2], [12.1, 58.7, 2], [14.1, 25.7, 2], [14.2, 36.8, 2], [16.6, 76.5, 4], [17.2, 76.4, 2], [40.7, 105.8, 2], [67.4, 60.1, 6], [114.8, 45.7, 2], [713.7, 1013.4, 2]], "BEB_cross_section_Å²": {"10 eV": 0.036, "12 eV": 0.249, "15 eV": 0.965, "20 eV": 2.61, "30 eV": 5.0, "50 eV": 6.97, "70 eV": 7.5, "100 eV": 7.52, "200 eV": 6.31, "500 eV": 3.9, "1000 eV": 2.42}, "its_peak": {"eV": 84, "Å²": 7.58}, "BEB_rate_coefficient_for_Maxwellian_electrons_m³_per_s": {"kT = 2 eV": {"value": 1.6e-16, "with_the_methods'_highest_and_lowest_ionisation_energies": [1.6e-16, 1.7e-16]}, "kT = 3 eV": {"value": 1.4e-15, "with_the_methods'_highest_and_lowest_ionisation_energies": [1.4e-15, 1.4e-15]}, "kT = 5 eV": {"value": 9.3e-15, "with_the_methods'_highest_and_lowest_ionisation_energies": [9.3e-15, 9.5e-15]}, "kT = 10 eV": {"value": 5e-14, "with_the_methods'_highest_and_lowest_ionisation_energies": [5e-14, 5.1e-14]}}, "on_G₀W₀'s_levels": {"G₀W₀_levels_[binding_eV,kinetic_eV,electrons,make-up]": [[9.7, 64.3, 4, "80% Ir 5d"], [10.2, 57.1, 2, "98% Ir 5d"], [13.5, 42.9, 2, "48% Ir 5d, 39% H 1s"], [13.7, 30.4, 2, "53% H 1s, 20% Ir 6s"], [14.6, 70.7, 4, "70% F 2p, 25% Ir 5d"], [15.5, 79.6, 2, "79% F 2p"], [35.2, 107.2, 2, "93% F 2s"], [60.1, 60.5, 6, "99% Ir 5p", "DFT's"], [103.2, 46.7, 2, "98% Ir 5s", "DFT's"], [672.9, 1012.9, 2, "100% F 1s", "DFT's"]], "BEB_cross_section_Å²": {"10 eV": 0.0574, "12 eV": 0.591, "15 eV": 1.56, "20 eV": 3.58, "30 eV": 6.18, "50 eV": 8.24, "70 eV": 8.77, "100 eV": 8.71, "200 eV": 7.22, "500 eV": 4.43, "1000 eV": 2.73}, "its_peak": {"eV": 80, "Å²": 8.82}, "BEB_rate_coefficient_for_Maxwellian_electrons_m³_per_s": {"kT = 2 eV": 2.8e-16, "kT = 3 eV": 2.2e-15, "kT = 5 eV": 1.3e-14, "kT = 10 eV": 6.4e-14}, "agreement": "Its first level, at 9.62 eV, is 2% below ωB97M-V's vertical ionisation energy without its spin–orbit shift. Its peak is 16% above that on Hartree–Fock's levels, and its rate at kT = 3 eV is 57% above theirs."}, "in_ωB97M-V": {"dipole_moment_D": 2.8, "mean_polarisability_Å³": 5.71}, "atoms_in_ωB97X-D3(BJ)_Å": "Ir 0.000 0.000 0.000; H -0.266 1.251 -0.846; H -0.741 0.710 1.141; F 1.808 0.060 0.448", "run_times": ["ωB97X-D3(BJ) relaxations of a neutral species, with its vibrations, and its single points in four functionals and with spin–orbit coupling, and its ions at that structure, its Hartree–Fock orbitals and its dipole in small fields, in PySCF (4 atoms): 384 s on 4 vCPUs (AMD EPYC).", "ωB97X-D3(BJ) single points of a neutral and its cation, with the neutral's Hartree–Fock orbitals and G0W0 levels, in PySCF (4 atoms): 19 s on 4 vCPUs (AMD EPYC)."]}